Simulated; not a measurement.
{"formula": "BaPr2In2O7", "space_group": "P4_2/mnm", "property": "elastic stiffness", "method": {"name": "r²SCAN, from the stresses under strains of about 1% with the atoms relaxed, at 0 K", "program": "our DFT code", "known_error": "In our tests of r²SCAN on semiconductors and insulators without moments, the bulk modulus was typically 6% from the measured one (167 crystals), and the shear modulus 4%, mostly too high (57)."}, "notes": ["The constants are the independent ones, in Voigt's notation, with x along a and y in the plane of a and b.", "The first three moduli are a polycrystal's, as Hill's means of Reuss's and Voigt's bounds, and they give the sound speeds and the Debye temperature. The hydrostatic bulk modulus is a single crystal's, in the limit of zero pressure. The minimum conductivity is Cahill's estimate of what vibrations alone would carry in the same solid fully disordered, at high temperature, and isn't the crystal's.", "An elastically stable crystal can still have unstable vibrations.", "With 4f held in the core, any softening from those electrons' order or their response to a strain is left out. In our tests on 19 such crystals of trivalent lanthanides, eight of them elements, the bulk modulus was typically 4% from the measured one.", "The remaining notes are on the crystal's structure and ground state.", "Pr is calculated as trivalent, with its 4f electrons held in the core, so their moment and levels are left out. Its PAW file is pslibrary's, regenerated with an added f projector that was set by agreement with VASP.", "Pr's filled 4f level can really lie above the anions' bands, and narrow the gap greatly.", "The gap in r²SCAN is usually too narrow, unless a real 4f level lies inside it."], "structure": {"cell": {"a": 5.926, "c": 20.67}, "sites": [["Ba", "4f", 0.241, 0.241, 0], ["Pr", "8j", 0.2237, 0.2237, 0.1847], ["In", "8j", 0.2417, 0.2417, 0.398], ["O", "4e", 0, 0, 0.0913], ["O", "4e", 0, 0, 0.366], ["O", "4g", 0.2971, 0.7029, 0], ["O", "8h", 0, 0.5, 0.1153], ["O", "8j", 0.3165, 0.3165, 0.2898]], "relaxed_in": "r²SCAN", "starting_structure": "a calculated one from the Materials Project"}, "values": {"bulk_modulus_GPa": 139, "shear_modulus_GPa": 59.2, "young_modulus_GPa": 156, "poisson_ratio": 0.31, "elastically_stable": true, "elastic_constants_GPa": {"C11": 212, "C12": 101, "C13": 104, "C33": 203, "C44": 63.9, "C66": 63.8}, "density_g_per_cm3": 6.96, "hydrostatic_bulk_modulus_GPa": 139, "bulk_modulus_bounds_GPa": [139, 139], "shear_modulus_bounds_GPa": [58.9, 59.5], "universal_anisotropy_index": 0.05, "bulk_over_shear_modulus": 2.34, "young_moduli_along_x_y_z_GPa": [144, 144, 134], "linear_compressibilities_along_x_y_z_per_TPa": [2.35, 2.35, 2.52], "longitudinal_sound_speed_km_per_s": 5.59, "transverse_sound_speed_km_per_s": 2.92, "mean_sound_speed_km_per_s": 3.26, "debye_temperature_K": 393, "minimum_lattice_thermal_conductivity_W_per_m_K": 1.0}, "ground_state": {"method": "r²SCAN", "program": "our DFT code", "energy_above_hull_meV_per_atom": 0, "magnetic_order_without_4f_moments": "none"}, "run_times": {"this_property": ["Our DFT code, r²SCAN relaxation in a fixed cell for the elastic constants, 5 runs (48 atoms, 32 k-points): from 25 s (3 steps) to 51 s (6 steps) on 16 vCPUs, summing to 3.7 min."]}}